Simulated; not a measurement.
{"material": "amorphous SiO₂/largely crystalline HfO₂ with an oxide layer of 50% Ge and 50% Sr", "family": "dipole layers between amorphous silica and largely crystalline hafnia", "design": {"dopant": "Ge", "codopant": "Sr", "share": 50}, "added_cations_1e14_per_cm2": {"Ge": 3.63, "Sr": 3.63}, "method": "Learned potentials made this structure. NEP89 quenched the two films, and PET-MAD relaxed them, and then, with every mass set to 25 u, melted the middle of the stack at 5000 K, held it at 3200 K for 4.5 ps, cooled it to 1400 K in 9 ps and then to 100 K, and relaxed it. r²SCAN at 500 eV (PAW, Γ point, dipole correction) then relaxed it for up to 12 steps, towards 0.12 eV/Å. Atoms tagged 0 stayed where the potentials put them, and those tagged 2 moved as one body. The undoped stacks' and crystalline oxides' values were calculated beforehand in the DFT code, with the same PAW files. A threshold shift is the vacuum step of a blank, which is the same stack with a layer of HfO₂, less this stack's.", "check_against_measurements": "This method missed its check: for six elements, differences between mean shifts were 0.32 V off, where 0.25 was allowed and predicting no change gives 0.44. That supports a large change's direction, and not its size. The other quantities are unchecked. No measured shift was compared for Ge. Measured with Sr alone, in other stacks: the most negative of five caps of unknown dose (Kirsch et al., Applied Physics Letters, 2008), whose shifts were 0.25 to 0.6 V in size (Sivasubramani et al., VLSI Symposium 2007).", "limits": "There is no silicon channel, gate metal or fixed charge, and the layer was put at the interface by hand. The potentials have no explicit long-range electrostatics. PET-MAD's energies favour large dipoles more than r²SCAN's do, so it probably exaggerates differences between layers. The slab's free faces can set its gap. The melt's height is fixed by an assumed volume for each oxide, which the added thickness mostly repeats.", "note": "This is one small glass. Its step scatters from glass to glass by 0.6 to 1.2 V, depending on the layer, so only the mean of many is a prediction. A state's shares are as the DFT code divides it among the atoms, and another division would give other shares.", "zero_of_the_shifts": "The blank only adds HfO₂ to HfO₂, which should shift nothing, yet its vacuum step lies 0.26 ± 0.05 V from that of the stack with no layer, for an unknown cause. So the zero of these shifts is unsure by about that much, and those from the blank were mostly more negative than the measured ones.", "threshold_shift_of_all_cells_V": {"mean": -0.64, "standard_error": 0.074, "cells": 128, "mean_from_the_stack_with_no_layer": -0.375}, "r2SCAN": {"vacuum_step_hafnia_less_silica_eV": -0.702, "slab_gap_eV": 3.518, "highest_filled_state_shares": {"O": 0.95, "Si": 0.05, "Hf": 0.0, "Ge": 0.0, "Sr": 0.0}, "lowest_empty_state_shares": {"O": 0.6, "Si": 0.07, "Hf": 0.1, "Ge": 0.2, "Sr": 0.04}, "threshold_shift_V": -0.716, "largest_force_left_eV_per_angstrom": 0.65, "dopants": {"Ge": {"effective_coordination_number": 4.06, "oxygen_bond_angstrom": 1.777, "share_of_its_oxygens_on_Si": 0.43, "share_of_its_oxygens_on_Hf": 0.29}, "Sr": {"effective_coordination_number": 5.17, "oxygen_bond_angstrom": 2.549, "share_of_its_oxygens_on_Si": 0.5, "share_of_its_oxygens_on_Hf": 0.32}}, "Si_O_Si_bridges": 43, "oxygens_on_one_Si": 11, "O_O_bonds": 0}, "structure_from_the_learned_potentials": {"cell_angstrom": [10.5, 10.5, 29.0], "elements": "O O O O O O Si O O O O O Si Si O O Si O O Si O O Si Si O O O Si O Si Si O O O O O Si O O O Si O O Si Si Si O Si Si Si Si Si O O Si Si O O O O O Si O O Si O O O O O O O Hf O Hf Hf O Hf Hf Hf O Hf O O O O O O O Hf Hf O Hf Hf O O O O Hf O O O Hf O O O O Hf O O O O O Hf O O O Hf Hf Hf O Hf O O O Hf Hf O O O O O O O O O O Hf Hf O O O Hf O Ge O Sr O Sr Sr O Ge O O O O O Ge Ge O Sr O O O", "tags": "11011101000011110100001111110101011001101010001011111001111110011000000121112121222212212121211121221121211211122111211112222122112212222121112211111111111111111111", "positions_angstrom": [[7.535, 6.394, 11.991], [0.744, 9.587, 10.422], [5.738, 10.232, 6.262], [5.878, 2.604, 17.726], [5.951, 4.686, 13.652], [4.984, 2.679, 9.283], [6.43, 6.566, 7.491], [1.468, 5.547, 11.654], [1.25, 0.537, 7.376], [0.655, 1.933, 5.255], [3.642, 8.702, 6.701], [6.142, 5.999, 9.012], [6.721, 3.155, 13.524], [5.122, 6.766, 10.08], [10.032, 1.407, 9.091], [7.651, 2.591, 8.798], [0.728, 7.141, 7.892], [2.316, 1.968, 9.335], [9.621, 7.134, 5.345], [8.644, 1.46, 8.23], [10.139, 5.967, 7.649], [3.02, 0.403, 5.582], [4.485, 4.764, 14.278], [1.797, 5.359, 13.217], [8.504, 8.684, 10.711], [4.524, 6.337, 14.752], [9.602, 10.203, 12.422], [0.203, 6.278, 10.916], [0.461, 9.756, 5.15], [7.327, 7.981, 11.586], [0.999, 1.764, 8.412], [4.278, 6.2, 11.262], [2.16, 6.698, 7.239], [0.847, 6.931, 9.54], [6.905, 4.137, 10.656], [4.944, 6.432, 6.776], [1.363, 0.512, 5.759], [9.469, 5.208, 10.844], [3.109, 4.426, 13.508], [7.773, 0.113, 8.004], [3.863, 1.475, 9.346], [8.379, 9.39, 5.833], [9.522, 6.616, 15.421], [7.14, 9.61, 6.89], [4.124, 10.233, 6.64], [3.674, 7.267, 7.411], [5.375, 2.541, 12.755], [10.28, 2.947, 6.24], [3.51, 7.545, 14.387], [10.015, 9.105, 11.266], [5.368, 1.197, 11.838], [8.02, 4.898, 11.564], [2.128, 6.814, 13.944], [0.056, 8.493, 7.296], [9.87, 8.713, 5.843], [6.52, 2.769, 9.885], [6.897, 3.122, 15.246], [4.095, 0.823, 10.865], [7.562, 1.522, 13.696], [10.437, 7.578, 11.866], [3.929, 8.613, 13.228], [9.252, 5.818, 6.293], [8.962, 2.128, 6.778], [5.99, 8.074, 10.675], [5.865, 3.578, 16.477], [9.746, 4.379, 5.649], [3.961, 7.389, 9.006], [6.796, 8.162, 7.554], [7.65, 5.815, 6.698], [4.055, 0.388, 8.133], [0.745, 3.134, 7.555], [6.627, 1.441, 10.85], [5.163, 6.62, 22.32], [8.488, 3.95, 19.338], [5.231, 9.358, 17.514], [6.776, 2.876, 19.636], [5.162, 2.736, 23.793], [7.033, 8.259, 19.738], [3.412, 4.032, 23.423], [1.676, 0.402, 18.668], [1.663, 2.736, 23.796], [6.914, 9.283, 23.421], [10.413, 0.253, 22.035], [6.912, 2.782, 21.839], [5.145, 9.296, 19.562], [5.165, 7.988, 23.791], [5.162, 10.428, 23.845], [0.077, 1.493, 14.656], [3.411, 2.781, 21.838], [1.765, 5.653, 18.471], [3.413, 9.282, 23.421], [8.751, 9.366, 19.991], [6.91, 4.032, 23.423], [10.143, 3.036, 19.759], [4.458, 3.752, 15.581], [2.912, 1.846, 17.96], [3.413, 0.254, 22.031], [7.107, 9.792, 18.131], [8.661, 6.618, 22.321], [10.416, 8.032, 21.835], [1.602, 9.374, 20.048], [8.548, 1.522, 20.134], [10.413, 9.28, 23.422], [1.716, 6.832, 20.232], [3.414, 5.504, 22.034], [0.02, 9.609, 18.033], [3.219, 9.659, 18.039], [1.662, 6.618, 22.319], [1.843, 1.596, 20.264], [3.478, 0.906, 14.679], [6.045, 7.552, 17.717], [8.663, 7.987, 23.792], [8.662, 10.429, 23.85], [8.886, 0.272, 18.509], [3.511, 4.483, 18.254], [5.575, 10.482, 12.89], [10.414, 2.78, 21.841], [8.778, 2.057, 15.432], [10.372, 8.085, 19.728], [3.502, 2.868, 19.591], [0.024, 1.668, 18.332], [5.164, 1.369, 22.32], [3.414, 8.031, 21.836], [1.662, 5.178, 23.846], [5.162, 5.178, 23.848], [5.056, 5.777, 18.508], [1.662, 1.368, 22.323], [8.664, 2.737, 23.796], [6.234, 5.086, 16.926], [5.105, 1.696, 20.176], [8.659, 5.178, 23.849], [6.911, 5.504, 22.033], [0.173, 6.861, 18.197], [6.916, 8.033, 21.836], [1.662, 7.986, 23.79], [6.915, 0.256, 22.033], [1.664, 10.427, 23.848], [3.325, 8.344, 19.778], [10.412, 4.032, 23.425], [3.366, 7.001, 18.225], [5.251, 6.896, 20.196], [8.578, 6.922, 20.154], [8.665, 1.369, 22.324], [10.41, 5.504, 22.035], [7.189, 10.226, 13.932], [9.539, 3.751, 16.064], [2.19, 2.605, 15.694], [5.93, 9.804, 15.264], [2.692, 8.38, 11.044], [0.925, 8.103, 16.255], [1.405, 5.195, 16.47], [10.306, 10.372, 14.011], [8.16, 1.414, 17.076], [0.559, 4.651, 13.954], [3.638, 8.592, 15.637], [8.704, 10.144, 14.938], [8.092, 3.857, 12.849], [10.397, 5.153, 15.548], [4.304, 9.998, 14.365], [1.334, 4.076, 19.571], [7.159, 6.739, 15.18], [5.421, 4.283, 19.838], [7.29, 8.608, 13.127], [1.091, 9.351, 14.319]]}, "structure_after_r2SCAN": {"cell_angstrom": [10.5, 10.5, 29.0], "elements": "O O O O O O Si O O O O O Si Si O O Si O O Si O O Si Si O O O Si O Si Si O O O O O Si O O O Si O O Si Si Si O Si Si Si Si Si O O Si Si O O O O O Si O O Si O O O O O O O Hf O Hf Hf O Hf Hf Hf O Hf O O O O O O O Hf Hf O Hf Hf O O O O Hf O O O Hf O O O O Hf O O O O O Hf O O O Hf Hf Hf O Hf O O O Hf Hf O O O O O O O O O O Hf Hf O O O Hf O Ge O Sr O Sr Sr O Ge O O O O O Ge Ge O Sr O O O", "tags": "11011101000011110100001111110101011001101010001011111001111110011000000121112121222212212121211121221121211211122111211112222122112212222121112211111111111111111111", "positions_angstrom": [[7.503, 6.494, 11.737], [0.884, 9.509, 10.235], [5.738, 10.232, 6.262], [5.625, 2.5, 17.755], [5.677, 4.748, 13.729], [4.987, 2.678, 9.256], [6.43, 6.566, 7.491], [1.443, 5.623, 11.747], [1.25, 0.537, 7.376], [0.655, 1.933, 5.255], [3.642, 8.702, 6.701], [6.142, 5.999, 9.012], [6.53, 3.288, 13.589], [5.167, 6.842, 10.052], [10.034, 1.403, 9.089], [7.654, 2.57, 8.824], [0.728, 7.141, 7.892], [2.318, 2.006, 9.309], [9.621, 7.134, 5.345], [8.644, 1.46, 8.23], [10.139, 5.967, 7.649], [3.02, 0.403, 5.582], [4.227, 4.778, 14.396], [1.547, 5.416, 13.348], [8.633, 8.744, 10.46], [4.198, 6.319, 14.937], [9.858, 10.301, 12.229], [0.182, 6.28, 10.93], [0.461, 9.756, 5.15], [7.41, 8.085, 11.325], [0.999, 1.764, 8.412], [4.369, 6.325, 11.287], [2.16, 6.698, 7.239], [0.844, 6.856, 9.536], [6.896, 4.137, 10.639], [4.944, 6.432, 6.776], [1.363, 0.512, 5.759], [9.473, 5.178, 10.917], [2.818, 4.436, 13.674], [7.773, 0.113, 8.004], [3.852, 1.487, 9.33], [8.379, 9.39, 5.833], [8.899, 6.488, 15.352], [7.14, 9.61, 6.89], [4.124, 10.233, 6.64], [3.674, 7.267, 7.411], [5.255, 2.579, 12.778], [10.28, 2.947, 6.24], [3.209, 7.593, 14.655], [10.12, 9.144, 11.088], [5.285, 1.247, 11.851], [7.96, 4.954, 11.561], [1.863, 6.862, 14.087], [0.056, 8.493, 7.296], [9.87, 8.713, 5.843], [6.507, 2.765, 9.892], [6.739, 3.185, 15.306], [4.038, 0.878, 10.858], [7.438, 1.522, 13.702], [10.426, 7.637, 11.809], [3.731, 8.615, 13.48], [9.252, 5.818, 6.293], [8.962, 2.128, 6.778], [6.043, 8.206, 10.462], [5.647, 3.539, 16.552], [9.746, 4.379, 5.649], [3.961, 7.389, 9.006], [6.796, 8.162, 7.554], [7.65, 5.815, 6.698], [4.055, 0.388, 8.133], [0.745, 3.134, 7.555], [6.576, 1.466, 10.9], [4.258, 6.518, 22.424], [7.664, 3.902, 19.552], [4.26, 9.309, 17.734], [5.968, 2.799, 19.797], [4.257, 2.634, 23.897], [6.121, 8.216, 19.873], [2.507, 3.93, 23.527], [0.738, 0.318, 18.79], [0.758, 2.635, 23.899], [6.009, 9.181, 23.525], [9.508, 0.151, 22.139], [6.007, 2.68, 21.943], [4.179, 9.151, 19.76], [4.26, 7.886, 23.895], [4.257, 10.326, 23.949], [0.006, 1.533, 14.614], [2.505, 2.679, 21.942], [0.977, 5.605, 18.488], [2.508, 9.181, 23.525], [7.852, 9.277, 19.953], [6.005, 3.93, 23.527], [9.319, 2.956, 19.876], [4.25, 3.683, 15.628], [2.096, 1.708, 18.113], [2.508, 0.152, 22.135], [6.062, 9.971, 18.279], [7.755, 6.516, 22.425], [9.511, 7.931, 21.938], [0.645, 9.302, 20.179], [7.663, 1.435, 20.205], [9.508, 9.178, 23.526], [0.834, 6.729, 20.306], [2.509, 5.403, 22.138], [-0.88, 9.539, 18.102], [2.236, 9.53, 18.166], [0.757, 6.516, 22.423], [0.891, 1.543, 20.366], [3.751, 0.752, 15.279], [5.338, 7.525, 17.975], [7.758, 7.885, 23.896], [7.757, 10.327, 23.954], [7.968, 0.232, 18.508], [2.712, 4.372, 18.27], [5.414, 10.511, 12.886], [9.508, 2.678, 21.945], [8.612, 1.933, 15.384], [9.451, 7.98, 19.789], [2.623, 2.809, 19.708], [-0.888, 1.61, 18.421], [4.259, 1.267, 22.424], [2.509, 7.93, 21.94], [0.757, 5.076, 23.95], [4.257, 5.076, 23.952], [4.279, 5.681, 18.601], [0.757, 1.266, 22.426], [7.759, 2.636, 23.9], [5.748, 5.046, 17.156], [4.215, 1.623, 20.251], [7.754, 5.076, 23.953], [6.006, 5.402, 22.137], [-0.64, 6.813, 18.227], [6.011, 7.931, 21.939], [0.757, 7.885, 23.894], [6.01, 0.154, 22.137], [0.758, 10.326, 23.952], [2.352, 8.232, 19.907], [9.506, 3.93, 23.529], [2.597, 6.918, 18.342], [4.385, 6.726, 20.317], [7.689, 6.855, 20.261], [7.759, 1.268, 22.428], [9.505, 5.403, 22.139], [7.218, 10.179, 13.829], [9.331, 3.623, 16.136], [2.072, 2.473, 15.829], [6.069, 9.442, 15.037], [2.709, 8.227, 11.153], [0.055, 8.129, 16.238], [0.869, 5.456, 16.436], [10.385, 10.42, 13.888], [7.694, 0.915, 16.662], [0.195, 4.765, 13.9], [3.507, 8.507, 15.949], [8.79, 10.06, 14.722], [7.888, 3.984, 12.912], [9.925, 5.114, 15.483], [4.452, 9.981, 14.401], [0.489, 4.015, 19.574], [6.6, 6.944, 15.778], [4.53, 4.142, 19.882], [7.403, 8.802, 12.769], [1.113, 9.428, 14.476]]}, "run_times": ["melt and quench of 2 cells with the learned potential PET-MAD, 64 runs (164 atoms): 3,518 to 6,139 s each on 4 vCPUs (AMD EPYC).", "r²SCAN relaxation, 128 runs (164 atoms): 112 to 991 s each on 16 vCPUs (AMD EPYC, Intel Xeon).", "HSE06 single point, 4 runs (164 atoms): 433 to 729 s each on 16 vCPUs (AMD EPYC, Intel Xeon)."]}